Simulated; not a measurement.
{"property": "formation energy and charge levels of a defect in a 2D semiconductor or insulator", "host": "monolayer HfSe₂ (1T)", "formula": "HfSe2", "defect": "an adatom of Co", "symbol": "Co_ad", "series": ["Adatoms on monolayer HfSe₂, with what is put in changing", "Monolayers with Co as an adatom, with the host changing"], "method": "Plane-wave PAW DFT in our DFT code, on a free-standing monolayer that repeats only in its plane, with no symmetry and no vibrations. r²SCAN+rVV10 made 104 rough relaxations in a cell of 36 sites at one k-point, from different sites, remade bonds, random moves and net spins, and from the lowest neutral shapes among 120 relaxations in a learned potential. The search had no starts from the learned potential PET-MAD. In 3,051 other cases its starts gave a neutral form over 0.1 eV (4% of a typical gap) below the other first starts' in 1.0%, and such a form of another defect in 2.4%. That test covered only neutral states. r²SCAN+rVV10 relaxed the lowest few at each charge in the main cell of 108 sites at Γ, and HSE06, which has no dispersion here, relaxed the lowest few of those, and each charge's shape at the next. r²SCAN+rVV10 also tried HSE06's lowest. rev-vdW-DF2 relaxed only r²SCAN+rVV10's lowest, or failing that HSE06's. Each of these three functionals has its own lattice, which is held. Forces were brought under 0.025 eV/Å. The charges from −2 to +2 were tried. The screened hybrid is a single point on HSE06's structure. It is r²SCAN with a share of exact exchange that follows the sheet's calculated screening, from 8% at short range to 100% at long range. Spin–orbit coupling is only in the values that name it, which are single points with any moment along the normal. Each listed charge's lowest state in the main cell was tested by our DFT code's search for lower electronic states. A charged cell is corrected to a lone defect by our own form of the dielectric-slab correction (after Komsa and others, Phys. Rev. X 4, 031044), with r²SCAN+rVV10's static polarisabilities and the far atoms' potentials. The large cell has 192 sites.", "lab_check_and_known_error": "This kind missed its lab check for levels, sites and ionisation energies, and passed it for the type of doping. The levels were measured by tunnelling in Mo and W dichalcogenides on substrates, while these sheets are free, and are themselves uncertain by 0.1 to 0.35 eV. With spin–orbit shifts added, HSE06's one-electron levels missed 21 measured depths by 0.30 eV on average (14% of the gap, against a mark of 10%), mostly by being shallower, and ordered 87% of clearly different pairs rightly. Its charge transition levels missed 12 by 0.29 eV (15%), the screened hybrid's by 0.27 (14%), and both ordered only 55% rightly. HSE06 had the measured type of doping in 24 of 26 cases, and the site, shape or spin in 10 of 14, some of them measured on thicker crystals, and two hosts' ionisation energies missed by 3% on average. Before doubtful measurements were set aside those were 25 of 29, 10 of 15 and, for three hosts, 6%. No formation energy was checked against a measurement. In r²SCAN+rVV10, and mostly in Mo and W dichalcogenides, a cell about twice as large moved formation energies and levels by 0.02 eV on average (under 1% of the mean energy or gap), though a shallow carrier's can move by 0.2. In that functional VASP repeated 49 formation energies to 0.02 eV on average (0.7% of their mean size), and 99 levels to under 0.01 eV (0.3% of the gap). In 59 cases from across this kind, a search with three times the starts found an HSE06 state that was over 0.1 eV lower (4% of a typical gap) at 10 of 195 charges, by up to 0.85 eV, though at none in a Mo or W dichalcogenide.", "definitions": "A defect counts as named while its guests stay near their sites and no other atom leaves its own by most of a bond. Other defects of the same atoms, such as swaps, weren't searched in full. Charge transition levels are thermodynamic, between the lowest shapes and spins found at each charge, and include the weakly screened energy of charging a sheet in vacuum. Of the band gaps, only the screened hybrid's and G₀W₀'s have that energy too, so a level just beyond another method's edge (a negative depth) can be inside a free sheet's gap. The screened hybrid's depths can be a few tenths of an eV too large, as its gap is mostly wider than G₀W₀'s and lacks spin–orbit coupling. A substrate or a dielectric would narrow the gap, and make donors and acceptors shallower. A carrier spreads over the cell if its mean weight on the outer half of the atoms is over 60% of that on all. A charge that is only such a carrier isn't counted, and a method that doesn't hold a charge has no value for its levels. A defect that is positive at mid-gap acts as a donor, and one that is negative as an acceptor, while a neutral one may still be a deep trap. There two charges are given where a level lies within 0.1 eV, and a neutral defect's spread carrier counts as given up. The screening length is 2π times the in-plane polarisability. One-electron levels are Kohn–Sham eigenvalues above that method's valence band, aligned by the far atoms with no charge correction. They're among the ten bands on either side of the last filled one, less those that spread over the cell. Without spin or spin–orbit coupling each holds two electrons. HSE06's solid reservoirs have r²SCAN+rVV10's cells, which are scaled to its own minimum unless they hold layers, chains or molecules. In a limit that is rich in one of the host's elements, the monolayer sets the other's, and no further compound is considered. A method in which the monolayer is unstable against its elements has no such limits. Heights count from the bent sheet, and nearest atoms are in Å from the defect's middle, with z along the normal. Moments are Hirshfeld's. A small v is a vacancy.", "notes": ["The functionals differ over magnetic metals, and HSE06 suits them least, so formation energies from metallic Co are less sure, though the levels don't rest on that. In HSE06, r²SCAN+rVV10 and rev-vdW-DF2 that metal has 2.0, 1.7 and 1.6 μB, and a cohesion of 3.2, 4.9 and 5.2 eV an atom.", "In r²SCAN+rVV10 neutral Co_ad is metastable, since the same atoms are lower as another defect, which is described at the end. No barrier between them was calculated, and no other neutral value is of that form.", "Co_ad(0) has another spin within 0.05 eV in HSE06, so its spin is undecided.", "At the charge -2, HSE06 didn't hold a further electron at the defect.", "In the screened hybrid the charge +2 is stable over less than 0.15 eV, which is within the method's error."], "host_values": {"lattice_constants_Å": {"HSE06": [3.771], "r²SCAN+rVV10": [3.755], "rev-vdW-DF2": [3.75]}, "bonds_in_HSE06_Å": {"Hf–Se": [2.68]}, "band_gap_eV": {"HSE06": 1.36, "screened hybrid": 2.06, "r²SCAN+rVV10": 0.95, "rev-vdW-DF2": 0.57, "r²SCAN+rVV10 with spin–orbit coupling": 0.78, "G₀W₀ from r²SCAN, on HSE06's structure": 2.03}, "valence_band_from_the_vacuum_eV": {"HSE06": -6.14, "screened hybrid": -6.49, "r²SCAN+rVV10": -5.9, "rev-vdW-DF2": -5.69, "r²SCAN+rVV10 with spin–orbit coupling": -5.71}, "static_screening_length_in_r²SCAN+rVV10_Å": 133.8, "formation_energy_eV_per_formula_unit": {"HSE06": -4.65, "r²SCAN+rVV10": -4.4, "rev-vdW-DF2": -3.82}}, "formation_energy_when_neutral_eV": {"caution": "Some of these results are doubtful; see the notes after them.", "from hcp Co": {"HSE06": 0.93, "r²SCAN+rVV10": 1.52, "rev-vdW-DF2": 1.53, "r²SCAN+rVV10 in the large cell": 1.57}, "notes_on_the_results": {"caution": ["A carrier spreads over the cell, so this value depends on the cell's size. In r²SCAN+rVV10 it moves by +0.10 eV from Γ to the zone's boundary. At the charge 0 the same atoms were 0.3 eV lower as another defect, in r²SCAN+rVV10, which isn't counted."]}}, "energy_released_as_the_free_neutral_atom_joins_the_sheet_eV": {"HSE06": 2.31, "r²SCAN+rVV10": 3.37, "rev-vdW-DF2": 3.63, "r²SCAN+rVV10 in the large cell": 3.33}, "charge_with_the_Fermi_level_at_mid_gap": {"HSE06": "+1", "screened hybrid": "+1", "r²SCAN+rVV10": "+1", "rev-vdW-DF2": "+1"}, "charges_stable_within_the_gap": {"HSE06": [1, 0], "screened hybrid": [2, 1, 0, -1]}, "charge_transition_levels": [{"transition": "(+2/+1)", "caution": "Some of these results are doubtful; see the notes after them.", "from_the_vacuum_eV": {"HSE06": -6.43, "screened hybrid": -6.42, "r²SCAN+rVV10": -6.22, "rev-vdW-DF2": -5.96, "r²SCAN+rVV10 with spin–orbit coupling": -6.17, "r²SCAN+rVV10 in the large cell": -6.27}, "above_the_valence_band_eV": {"HSE06": -0.29, "screened hybrid": 0.07, "r²SCAN+rVV10": -0.32, "rev-vdW-DF2": -0.27, "r²SCAN+rVV10 with spin–orbit coupling": -0.46, "r²SCAN+rVV10 in the large cell": -0.37}, "below_the_conduction_band_eV": {"HSE06": 1.65, "screened hybrid": 1.98, "r²SCAN+rVV10": 1.27, "rev-vdW-DF2": 0.84, "r²SCAN+rVV10 with spin–orbit coupling": 1.24, "r²SCAN+rVV10 in the large cell": 1.33}, "notes_on_the_results": {"caution": ["The defect overlaps its images, so this value depends on the cell's size. In r²SCAN+rVV10 it moves by -0.16 eV from Γ to the zone's boundary."]}}, {"transition": "(+1/0)", "caution": "Some of these results are doubtful; see the notes after them.", "from_the_vacuum_eV": {"HSE06": -5.04, "screened hybrid": -5.05, "r²SCAN+rVV10": -5.17, "rev-vdW-DF2": -5.32, "r²SCAN+rVV10 with spin–orbit coupling": -5.16, "r²SCAN+rVV10 in the large cell": -5.14}, "above_the_valence_band_eV": {"HSE06": 1.1, "screened hybrid": 1.44, "r²SCAN+rVV10": 0.73, "rev-vdW-DF2": 0.37, "r²SCAN+rVV10 with spin–orbit coupling": 0.56, "r²SCAN+rVV10 in the large cell": 0.75}, "below_the_conduction_band_eV": {"HSE06": 0.26, "screened hybrid": 0.61, "r²SCAN+rVV10": 0.22, "rev-vdW-DF2": 0.19, "r²SCAN+rVV10 with spin–orbit coupling": 0.22, "r²SCAN+rVV10 in the large cell": 0.2}, "notes_on_the_results": {"caution": ["A carrier spreads over the cell, so this is a shallow, band-like level whose depth is mostly set by the cell's size, above all in the screened hybrid. In r²SCAN+rVV10 it moves by +0.07 eV from Γ to the zone's boundary. At the charge 0 the same atoms were 0.3 eV lower as another defect, in r²SCAN+rVV10, which isn't counted."]}}, {"transition": "(0/-1)", "caution": "Some of these results are doubtful; see the notes after them.", "from_the_vacuum_eV": {"HSE06": -4.55, "screened hybrid": -4.67, "r²SCAN+rVV10": -4.82, "r²SCAN+rVV10 with spin–orbit coupling": -4.81}, "above_the_valence_band_eV": {"HSE06": 1.59, "screened hybrid": 1.82, "r²SCAN+rVV10": 1.08, "r²SCAN+rVV10 with spin–orbit coupling": 0.9}, "below_the_conduction_band_eV": {"HSE06": -0.23, "screened hybrid": 0.23, "r²SCAN+rVV10": -0.12, "r²SCAN+rVV10 with spin–orbit coupling": -0.12}, "notes_on_the_results": {"caution": ["A carrier spreads over the cell at one of the two charges, so this value depends on the cell's size. In r²SCAN+rVV10 it moves by +0.03 eV from Γ to the zone's boundary. At the charge -1 the carrier is lower when spread over the cell in HSE06, where a higher state that holds it is counted. At the charge 0 the same atoms were 0.3 eV lower as another defect, in r²SCAN+rVV10, which isn't counted. At the charge -1 the same atoms were 0.2 eV lower as another defect, in r²SCAN+rVV10's rough search, which isn't counted."]}}], "agreement_of_the_methods": "HSE06, r²SCAN+rVV10 and rev-vdW-DF2 agree on the sign of the formation energy from the elements, and span 0.60 eV, or 39% of the largest. HSE06, screened hybrid, r²SCAN+rVV10 and rev-vdW-DF2 agree on its charge at mid-gap. From the vacuum, the 4 functionals' (+2/+1) levels span 0.47 eV, or 35% of HSE06's gap. From the vacuum, the 4 functionals' (+1/0) levels span 0.28 eV, or 21% of HSE06's gap. From the vacuum, the 3 functionals' (0/-1) levels span 0.27 eV, or 20% of HSE06's gap.", "states": [{"charge": 2, "method": "HSE06", "net_spin_μB": 3, "structure": "One Co lies 0.00 Å beyond the sheet's outer plane of atoms, in line with a site of Se on the sheet's far side along the normal, with 4 Se at 2.31 (×3) and 2.83 Å and 3 Hf at 2.89 Å.", "largest_moments_μB": ["Co 2.33", "Se 0.11", "Se 0.11", "Se 0.11", "Se 0.09"], "Bader_charges_e": ["Co +0.61"], "one_electron_levels_in_the_gap_eV": {"HSE06": ["1.14 (×2): down, empty, 35% on Se, 33% on Hf, 32% on Co"], "r²SCAN+rVV10 with spin–orbit coupling": ["0.28: empty", "0.33: empty"]}, "charge_correction_eV": 1.78, "nearest_atoms": ["Co 0.00 0.00 1.62", "Se 2.00 1.16 1.69", "Se 0.00 -2.31 1.69", "Se -2.00 1.16 1.69", "Se 0.00 0.00 -1.22", "Hf 0.00 2.39 -0.01", "Hf -2.07 -1.19 -0.01", "Hf 2.07 -1.20 0.00"]}, {"charge": 1, "method": "HSE06", "net_spin_μB": 2, "structure": "One Co lies 0.53 Å beyond the sheet's outer plane of atoms, in line with a site of Se on the sheet's far side along the normal, with 3 Se at 2.36 Å and 3 Hf at 3.00 Å.", "largest_moments_μB": ["Co 1.95"], "Bader_charges_e": ["Co +0.48"], "one_electron_levels_in_the_gap_eV": {"HSE06": [], "r²SCAN+rVV10 with spin–orbit coupling": []}, "charge_correction_eV": 0.48, "nearest_atoms": ["Co 0.00 0.00 2.16", "Se 0.00 -2.31 1.69", "Se 2.00 1.16 1.69", "Se -2.00 1.16 1.70", "Hf 1.90 -1.10 0.12", "Hf 0.00 2.20 0.12", "Hf -1.90 -1.10 0.12", "Se 0.00 0.00 -1.41"], "next_states_found": [{"higher_by_eV": {"HSE06": 0.07}, "net_spin_μB": 2, "structure": "One Co lies 0.94 Å beyond the sheet's outer plane of atoms, in line with a site of Hf along the normal, with 3 Se at 2.41 Å and 1 Hf at 2.64 Å."}, {"higher_by_eV": {"HSE06": 0.2}, "net_spin_μB": 2, "structure": "One Co lies 1.41 Å from the sheet's middle plane, in line with a site of Se on the sheet's far side along the normal, with 4 Se at 2.33 (×2), 2.37 and 2.72 Å and 3 Hf at 2.74 (×2) and 2.76 Å."}]}, {"charge": 0, "method": "HSE06", "net_spin_μB": 3, "structure": "One Co lies 0.47 Å beyond the sheet's outer plane of atoms, in line with a site of Se on the sheet's far side along the normal, with 3 Se at 2.35 Å and 3 Hf at 2.96 Å.", "largest_moments_μB": ["Co 1.96"], "Bader_charges_e": ["Co +0.44"], "electrons_spread_over_the_cell": 1, "one_electron_levels_in_the_gap_eV": {"HSE06": [], "r²SCAN+rVV10 with spin–orbit coupling": []}, "nearest_atoms": ["Co 0.00 0.00 2.10", "Se 0.00 -2.32 1.69", "Se 2.01 1.16 1.69", "Se -2.01 1.16 1.69", "Hf 1.89 -1.09 0.11", "Hf 0.00 2.18 0.11", "Hf -1.89 -1.09 0.11", "Se 0.00 0.00 -1.45"], "next_states_found": [{"higher_by_eV": {"HSE06": 0.01}, "net_spin_μB": 1, "structure": "One Co lies 0.46 Å beyond the sheet's outer plane of atoms, in line with a site of Se on the sheet's far side along the normal, with 3 Se at 2.35 Å and 3 Hf at 2.96 Å. Its moments are opposed (a broken-symmetry state), so this isn't a true gap between multiplets."}, {"higher_by_eV": {"HSE06": 0.11}, "net_spin_μB": 3, "structure": "One Co lies 0.92 Å beyond the sheet's outer plane of atoms, in line with a site of Hf along the normal, with 3 Se at 2.40 Å and 1 Hf at 2.62 Å."}]}, {"charge": -1, "method": "HSE06", "net_spin_μB": 2, "structure": "One Co lies 0.35 Å beyond the sheet's outer plane of atoms, in line with a site of Se on the sheet's far side along the normal, with 3 Se at 2.35 (×2) and 2.37 Å and 3 Hf at 2.81 (×2) and 2.83 Å.", "largest_moments_μB": ["Co 1.79", "Hf -0.15", "Hf 0.05"], "one_electron_levels_in_the_gap_eV": {"HSE06": ["1.13: up, filled, 58% on Hf, 37% on Se, 5% on Co", "0.64: down, filled, 44% on Hf, 35% on Se, 21% on Co"], "r²SCAN+rVV10 with spin–orbit coupling": ["0.08: filled", "0.26: filled", "0.68: filled"]}, "charge_correction_eV": 0.39, "nearest_atoms": ["Co 0.00 0.00 1.98", "Se 2.01 1.18 1.72", "Se -0.01 -2.33 1.72", "Se -2.04 1.18 1.72", "Hf -0.02 2.10 0.12", "Hf -1.83 -1.04 0.12", "Hf 1.82 -1.05 0.08", "Se -0.02 0.01 -1.57"]}], "lowest_neutral_shapes_of_the_search": [{"method": "r²SCAN+rVV10, roughly, in the small cell", "above_the_lowest_eV": 0.0, "net_spin_μB": 1, "structure": "One Co lies 0.27 Å beyond the sheet's outer plane of atoms, in line with a site of Se on the sheet's far side along the normal, with 3 Se at 2.29 (×2) and 2.31 Å and 3 Hf at 2.79 (×2) and 2.81 Å."}, {"method": "r²SCAN+rVV10, roughly, in the small cell", "above_the_lowest_eV": 0.46, "net_spin_μB": 1, "structure": "One Co lies 0.61 Å beyond the sheet's outer plane of atoms, in line with a site of Hf along the normal, with 3 Se at 2.31 and 2.33 (×2) Å and 1 Hf at 2.36 Å."}], "the_same_neutral_atoms_as_another_defect": {"lower_by_eV": {"HSE06": -0.05, "r²SCAN+rVV10": 0.26}, "method": "HSE06", "net_spin_μB": 1, "structure": "One Co lies 1.23 Å from the sheet's middle plane, in line with a site of Se on the sheet's far side along the normal, with 4 Se at 2.33 (×3) and 2.59 Å and 3 Hf at 2.62 Å."}, "run_times": ["r²SCAN+rVV10 single point in our DFT code (36 atoms): 17 s on 4 vCPUs (AMD EPYC).", "r²SCAN+rVV10 rough relaxations of the search, up to eight in turn, in our DFT code, 20 runs (37 atoms): 82 to 4,804 s each on 4 vCPUs (AMD EPYC 9755).", "relaxations with a learned potential, and not DFT (37 atoms): 5 s on one shared H100.", "r²SCAN+rVV10 single point in our DFT code, 6 runs (108 to 109 atoms): 94 to 768 s each on 16 vCPUs (AMD EPYC, AMD EPYC 9755, Intel Xeon 6975P-C).", "r²SCAN+rVV10 relaxation in our DFT code, in which at least one calculation stopped for want of memory, 9 runs (109 atoms): 406 to 875 s each on 16 vCPUs (AMD EPYC 9755, Intel Xeon 6975P-C).", "r²SCAN+rVV10 relaxation in our DFT code, 13 runs (109 to 193 atoms): 18 to 51 s each on one H100.", "r²SCAN+rVV10 relaxation in our DFT code, 4 runs (109 atoms): 388 to 1,486 s each on 16 vCPUs (AMD EPYC 9755).", "HSE06 single point in our DFT code (108 atoms): 14 s on one H200.", "HSE06 relaxation in our DFT code, 15 runs (109 atoms): 18 to 63 s each on one H100.", "r²SCAN+rVV10 search for a lower electronic state in our DFT code, 5 runs (109 atoms): 1,158 to 3,131 s each on 16 vCPUs (AMD EPYC 9755).", "HSE06 search for a lower electronic state in our DFT code, 6 runs (109 atoms): 67 to 221 s each on one H100.", "screened hybrid single point in our DFT code (108 atoms): 45 s on one H200.", "screened hybrid single point with a search for a lower electronic state in our DFT code, 4 runs (109 atoms): 227 to 524 s each on one H100.", "rev-vdW-DF2 single point in our DFT code (108 atoms): 38 s on 16 vCPUs (AMD EPYC).", "rev-vdW-DF2 relaxation with a search for a lower electronic state in our DFT code, 4 runs (109 atoms): 657 to 781 s each on 16 vCPUs (AMD EPYC 9755).", "r²SCAN+rVV10 spin–orbit single point in our DFT code (108 atoms): 25 s on one H200.", "r²SCAN+rVV10 spin–orbit single point with a search for a lower electronic state in our DFT code, 4 runs (109 atoms): 65 to 207 s each on one H100.", "r²SCAN+rVV10 single point in our DFT code (192 atoms): 19 s on one H200.", "r²SCAN+rVV10 search for a lower electronic state in our DFT code, in which at least one calculation stopped for want of memory (109 atoms): 780 s on 16 vCPUs (AMD EPYC 9755).", "r²SCAN+rVV10 search for a lower electronic state in our DFT code (109 atoms): 71 s on one H100."]}